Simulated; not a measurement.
{"formula": "Sr2SnO4", "space_group": "I4/mmm", "property": "core-level binding energy in X-ray photoemission", "of": {"line": "Sr 3d5/2"}, "method": {"name": "HSE06 without the valence electrons' spin–orbit coupling, with a core electron taken out of one atom in a supercell of 63 atoms, and the valence electrons relaxed (ΔSCF)", "program": "dft", "known_error": "In our tests without moments, this calculation in HSE06 put 15 measured lines of elements past Ti too low by 0.4 to 2.8 eV, so only differences between one element's crystals should be set against measurements."}, "notes": ["The hole leaves the supercell charged. The DFT code adds 0.58 eV for its periodic images, with the electrons' permittivity of 3.6 to 3.7 that it gives in r²SCAN.", "Counted from the valence band's top, an energy tells as much of that top as of the atom's charge, and a spectrum that is counted from the Fermi level would lie higher.", "The energies are the calculation's own, with no measured line to set their scale. In the supercell, the DFT code's search for a lower state of the electrons was off. Satellites, vibrations and surfaces are left out.", "The remaining notes are on the crystal's structure and ground state.", "The gap in r²SCAN is typically 20 to 30% too narrow, by our tests."], "values": {"binding_energy_from_the_valence_band_top_eV": 129.85, "counted_from": "the valence band's top"}, "structure": {"cell": {"a": 4.057, "c": 12.622}, "sites": [["Sr", "4e", 0, 0, 0.3537], ["Sn", "2a", 0, 0, 0], ["O", "4c", 0, 0.5, 0], ["O", "4e", 0, 0, 0.1633]], "relaxed_in": "r²SCAN", "starting_structure": "a calculated one from the Materials Project"}, "ground_state": {"method": "r²SCAN", "program": "dft", "energy_above_hull_meV_per_atom": 6, "magnetic_order": "none"}, "notes_on_the_results": {"notes": ["The same calculation in plain r²SCAN gives 131.92 eV. Part of that difference is the core's own, and alike in all of the element's crystals.", "The energies include +0.08 eV, by which a finer search of the k-points moves their zero in the ground state's own functional.", "The remaining notes are on the crystal's structure and ground state.", "The crystal lies 6 meV per atom above another structure of this formula, one from the Materials Project in space group P4_2/ncm."]}, "run_times": {"this_property": ["HSE06 single point (7 atoms, 36 k-points): 4 s on 16 vCPUs (AMD EPYC).", "r²SCAN DFPT permittivity and Born charges with their ground state (7 atoms, 100 k-points, further k-points of its own for the field's response): 6 s on 4 vCPUs (AMD EPYC).", "pydefect, image-charge correction: 1 s on 4 vCPUs (AMD EPYC).", "HSE06 ΔSCF core-level binding energy from a ground state and a spin-polarised core-hole run (63 atoms, 4 k-points): 25 min on 16 vCPUs (AMD EPYC).", "r²SCAN single point (7 atoms, 36 k-points): 3 s on 4 vCPUs (AMD EPYC).", "r²SCAN ΔSCF core-level binding energy from a ground state and a spin-polarised core-hole run (63 atoms, 4 k-points): 33 s on 16 vCPUs (AMD EPYC).", "Together these used 6.8 vCPU-hours."]}}